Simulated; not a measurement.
{"formula": "InCrS2", "space_group": "Cm", "property": "band gap and magnetic moments under pressure", "method": {"name": "r²SCAN, from cells of slightly less and more volume with the shape and atoms relaxed, at 0 K", "program": "dft", "known_error": "In our tests of r²SCAN on nine mostly stiff crystals without moments, the gap's dE/d ln V was on average 1.0 eV from the measured one and its dE/dP 7 meV per GPa, though a soft crystal's error per GPa can be many times that, and those tests say nothing of a magnet's slopes."}, "notes": ["The remaining notes are on the crystal's structure and ground state.", "r²SCAN can choose the wrong magnetic order, or give one to a crystal that really has none."], "caution": "Some of these results are doubtful; see the notes after them.", "values": {"gap_slope_with_pressure_meV_per_GPa": null, "gap_slope_with_log_volume_eV": 2.65, "least_direct_gap_slope_with_log_volume_eV": 3.09, "log_moment_slope_with_log_volume": 0.11, "hydrostatic_bulk_modulus_GPa": null}, "structure": {"cell": {"a": 16.501, "b": 3.536, "c": 5.983, "beta": 96.98}, "sites": [["In", "2a", 0, 0, 0], ["In", "2a", 0.4068, 0, 0.5114], ["Cr", "2a", 0.2019, 0, 0.4329], ["Cr", "2a", 0.7093, 0, 0.9579], ["S", "2a", 0.1309, 0, 0.7614], ["S", "2a", 0.2907, 0, 0.1429], ["S", "2a", 0.6199, 0, 0.2478], ["S", "2a", 0.7835, 0, 0.6324]], "relaxed_in": "r²SCAN", "starting_structure": "a calculated one from the Alexandria database"}, "ground_state": {"method": "r²SCAN", "program": "dft", "energy_above_hull_meV_per_atom": 32, "band_gap_eV": 1.0, "magnetic_order": "antiferromagnetic"}, "notes_on_the_results": {"notes": ["With 2% less and more volume (steps of 0.02 in ln V), and the shape and atoms relaxed, in the same magnetic order, the pressure changes by +0.47 and −0.39 GPa, which is a bulk modulus of 21.4 GPa. Each 1% of volume changes a by 0.76%, b by 0.11% and c by 0.14%, and the angles too. Since layers, chains and molecules are too easily squeezed without dispersion forces, that modulus can't be trusted, and nor can a slope per GPa, so neither counts as a result.", "The r²SCAN gap changes by −53 meV when squeezed and by +53 meV when stretched, so dE/d ln V is 2.65 eV and dE/dP is −123.8 meV per GPa.", "The least direct gap changes by −61 meV when squeezed and by +63 meV when stretched, so its dE/d ln V is 3.09 eV and its dE/dP is −144.4 meV per GPa.", "The integral of the spin density's size, which is 0.83 μB per atom, changes by −0.23% when squeezed and by +0.23% when stretched, so d ln m/d ln V is 0.11.", "The remaining notes are on the crystal's structure and ground state.", "The crystal's relaxation began in space group R3m with 4 atoms in the primitive cell, and didn't keep that symmetry.", "Against the structure on which the magnetic orders were first compared, the lowest one's relaxation strains the crystal by up to 1.2% and shifts atoms by up to 0.80 Å.", "Without a U, the gap in r²SCAN of a compound with moments on an open d shell can be several times too narrow."]}, "run_times": {"this_property": ["r²SCAN relaxation in a fixed cell, 7 runs (16 atoms, 144 k-points, spin-polarised): from 25 s (3 steps) to 55 s (4 steps) on 16 vCPUs (AMD EPYC), summing to 4.6 min.", "r²SCAN single point with band energies, 3 runs (16 atoms, 144 k-points, spin-polarised): from 24 s (bands at 39 k-points) to 83 s (bands at 62 k-points) on 16 vCPUs (AMD EPYC), summing to 2.5 min.", "Together these used 1.9 vCPU-hours."]}}